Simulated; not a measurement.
{"formula": "PtGeS3", "space_group": "C2/m", "property": "refractive index and optical absorption", "method": {"name": "r²SCAN+rVV10 by independent particles, moved to HSE06's gap, without excitons, local fields, phonons or spin–orbit coupling", "program": "dft", "known_error": "In our tests on 54 crystals with direct gaps over 1.2 eV, it missed the refractive index measured below the gap by 3% on average, while Abbe numbers were about a quarter too high, and absorption near the edge was often only half the measured."}, "notes": ["Local fields would lower the index and the absorption most for light polarised perpendicular to its chains. If p, d or f levels of Pt form a band edge, spin–orbit coupling mixes them, which can brighten a weak or forbidden transition, though not one that parity forbids, and can shrink the spread between polarisations.", "The onsets share the error of HSE06's gap. In our tests on nine compounds of Pd, Pt or Ir without moments, none an oxide, fluoride or chloride, HSE06 missed the measured gap by 0.3 eV on average, either way.", "Coordinates of k are in the reciprocal axes of the conventional cell.", "The remaining notes are on the crystal's structure and ground state.", "The gap in r²SCAN+rVV10 is typically 20 to 30% too narrow, by our tests."], "caution": "Some of these results are doubtful; see the notes after them.", "structure": {"cell": {"a": 14.324, "b": 3.479, "c": 9.167, "beta": 109.06}, "sites": [["Pt", "4i", 0.1182, 0, 0.4786], ["Ge", "4i", 0.4184, 0, 0.1928], ["S", "4i", 0.1265, 0, 0.9674], ["S", "4i", 0.3242, 0, 0.3469], ["S", "4i", 0.4164, 0, 0.6994]], "relaxed_in": "r²SCAN+rVV10", "starting_structure": "a calculated one from the Alexandria database"}, "values": {"refractive_index_at_long_wavelengths": 2.7, "electronic_permittivity": 7.3, "refractive_index_at_589_nm": 2.94, "refractive_index_at_589_nm_by_polarisation": {"at 6° from a": 2.77, "nearly perpendicular to the ab plane": 2.99, "along b": 3.06}, "birefringence_at_long_wavelengths": 0.343, "birefringence_at_589_nm": 0.294, "abbe_number": null, "onset_of_direct_absorption_at_1_per_μm_eV": 2.49, "onset_above_band_gap_eV": 0.44, "onset_of_direct_absorption_at_10_per_μm_eV": 3.14, "direct_absorption_at_589_nm_per_μm": 0.061, "efficiency_of_an_ideal_solar_cell_0.5_μm_thick_by_direct_absorption_percent": 11.4}, "ground_state": {"method": "r²SCAN+rVV10", "program": "dft", "energy_above_hull_meV_per_atom": 52, "magnetic_order": "none"}, "notes_on_the_results": {"notes": ["Every transition is moved up by 0.72 eV, which makes the least direct gap 2.05 eV, as in HSE06. That is also its band gap.", "The transition across r²SCAN+rVV10's least direct gap, at the zone-boundary point k = (0, 0, 0.5), is forbidden or nearly so: its Kane energy 2|p|²/m is under 0.01 eV. The first transition at that point whose mean Kane energy is 1 eV or more lies 0.76 eV higher.", "Direct absorption that is under 1 per μm, but can still matter in a thick piece, begins at the least direct gap of 2.05 eV.", "Some polarisation reaches 1 per μm at 2.36 eV, and at 3.09 eV all of them do, a spread of 0.73 eV. The first polarisation lies at 28° from a and the last along b, 90° apart.", "Up to 9 eV, the mean ε₂, smoothed, has peaks of 11 at 4.4 eV and 8.5 at 6.2 eV.", "Light of 589 nm lies above the direct gap, so the index there is the real part of a complex one, which we haven't tested and which can change fast with the wavelength. The mean index rises by 0.2415 from 656 to 486 nm, for an Abbe number of 8.0, which doesn't count, since the crystal absorbs at or near those wavelengths.", "Sunlight (AM1.5G) offers 13.4 mA/cm² above the band gap of 2.05 eV, of which a film 500 nm thick on a mirror, with no reflection at its front, absorbs 7.1. With only the radiative loss of a perfect absorber with that gap, a film's efficiency would be 11.4%."]}, "run_times": {"this_property": ["HSE06 single point with band energies (10 atoms, 81 k-points, bands at 8 k-points): 33 s on 16 vCPUs (AMD EPYC).", "r²SCAN+rVV10 single point with independent-particle optics, 2 runs (10 atoms, 96 k-points): 27 s (1 k-point for the optics, 25 empty bands) and 7.1 min (52 empty bands) on 4 vCPUs (AMD EPYC).", "Together these used 39 vCPU-minutes."]}}